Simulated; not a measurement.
{"formula": "Mg2NbN3", "space_group": "Cmc2_1", "property": "refractive index and optical absorption", "method": {"name": "r²SCAN by independent particles, moved to HSE06's gap, without excitons, local fields, phonons or spin–orbit coupling", "program": "dft", "known_error": "In our tests on 54 crystals with direct gaps over 1.2 eV, it missed the refractive index measured below the gap by 3% on average, while Abbe numbers were about a quarter too high, and absorption near the edge was often only half the measured."}, "notes": ["The onsets share the error of HSE06's gap. In our tests on 150 semiconductors to which it gave 1 to 4 eV, HSE06 missed the measured gap by 0.3 eV on average, and was up to about 1 eV too narrow in ionic ones.", "Coordinates of k are in the reciprocal axes of the conventional cell.", "The remaining notes are on the crystal's structure and ground state.", "The gap in r²SCAN is typically 20 to 30% too narrow, by our tests."], "structure": {"cell": {"a": 10.131, "b": 5.967, "c": 5.22}, "sites": [["Mg", "8b", 0.1691, 0.1619, 0], ["Nb", "4a", 0, 0.331, 0.5001], ["N", "4a", 0, 0.3486, 0.8813], ["N", "8b", 0.1558, 0.1753, 0.403]], "relaxed_in": "r²SCAN", "starting_structure": "a calculated one from the Materials Project"}, "values": {"refractive_index_at_long_wavelengths": 2.3, "electronic_permittivity": 5.27, "refractive_index_at_589_nm": 2.38, "refractive_index_at_589_nm_by_polarisation": {"along a": 2.44, "along b": 2.33, "along c": 2.37}, "birefringence_at_long_wavelengths": 0.098, "birefringence_at_589_nm": 0.107, "abbe_number": 21, "onset_of_direct_absorption_at_1_per_μm_eV": 4.2, "onset_above_band_gap_eV": 0.4, "onset_of_direct_absorption_at_10_per_μm_eV": 4.61, "direct_absorption_at_589_nm_per_μm": 0, "efficiency_of_an_ideal_solar_cell_0.5_μm_thick_by_direct_absorption_percent": 0.0}, "ground_state": {"method": "r²SCAN", "program": "dft", "energy_above_hull_meV_per_atom": 44, "magnetic_order": "none"}, "notes_on_the_results": {"notes": ["Every transition is moved up by 0.77 eV, which makes the least direct gap 3.96 eV, as in HSE06. The band gap in HSE06 is 3.80 eV, and without phonons nothing is absorbed between the two.", "The transition across r²SCAN's least direct gap, at the zone-boundary point k = (1, 0, 0), is weak: its Kane energy 2|p|²/m is 0.24 eV, as a mean over polarisations (0.73 along a, 0.00 along b and 0.00 along c). The first transition at that point whose mean Kane energy is 1 eV or more lies 0.77 eV higher.", "Some polarisation reaches 1 per μm at 4.00 eV, and at 4.43 eV all of them do, a spread of 0.43 eV. By axis, it is first reached at 4.00 eV along a, 4.35 eV along b and 4.43 eV along c.", "Up to 11 eV, the mean ε₂, smoothed by 0.1 eV, has peaks of 8.3 at 5.4 eV and 8.9 at 7.3 eV.", "The remaining notes are on the crystal's structure and ground state.", "The crystal lies 44 meV per atom above another structure of this formula, one from the Materials Project in space group C2/c."]}, "run_times": {"this_property": ["HSE06 single point with band energies (12 atoms, 36 k-points, bands at 4 k-points): 13 s on 16 vCPUs (AMD EPYC).", "r²SCAN single point with independent-particle optics (12 atoms, 96 k-points, 24-point k-mesh for the optics, 94 bands, k·p interpolation between the k-points): 55 s on 4 vCPUs (AMD EPYC).", "r²SCAN single point with independent-particle optics (12 atoms, 96 k-points, 1 k-point for the optics, 30 empty bands): 15 s on 4 vCPUs (AMD EPYC).", "Together these used 8.1 vCPU-minutes."]}}